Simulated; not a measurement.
{"title": "CCl₄ breaking its C–Cl bond, on bare zinc-blende ZnS(110)", "sort": "an etchant's dissociation", "process": "chemical etching, by neutral molecules or atoms in a vacuum, with no ions, light or solvent", "equation": "the surface + CCl₄(g) → CCl₃ (near the surface, with no covalent bond to it) + Cl (on 1 Zn), where the CCl₃ is held as a cation, with a Bader charge of +0.6", "notation": "A star marks an atom that is bound to the rest of the solid, a dot a dangling bond, and (g) one molecule or atom in the gas.", "surface": "bare zinc-blende ZnS(110).", "molecules": ["CCl₄, carbon tetrachloride"], "series": [{"series": "A molecule breaks one of its bonds on a bare surface (the surface: bare zinc-blende ZnS(110))", "what_changes": "the etchant", "here": "CCl₄"}, {"series": "A molecule breaks one of its bonds on a bare surface (the etchant: CCl₄)", "what_changes": "the surface and its site", "here": "bare zinc-blende ZnS(110)"}], "method": {"slab": "The slab was cut from the bulk crystal, with 5 atomic layers and a bare, relaxed back. The lowest 2 are held. For this record DFT relaxed all but the 24 held atoms of the slab's 60 (Zn₃₀S₃₀), in a periodic cell of 11.39 by 10.74 Å at 90° (1.22 nm²) that is 25 Å high.", "dft": "Plane-wave PAW DFT, with a cutoff of 510 eV (around which the plane waves fade out), a 2×2 mesh of k-points shifted from Γ by 0.5 and 0.5 of a step, Gaussian smearing of 0.01 eV and a dipole correction. Each gas is one molecule in a box, at the same cutoff. Structures were converged on r²SCAN+rVV10's own forces, to 0.03 eV/Å unless a doubt says otherwise, by our optimiser, in which a learned potential only chooses the next point. Each energy is then a single point with a search for lower electronic states, magnetic ones included. The values in HSE06-D3(BJ), rev-vdW-DF2 and RPBE are such single points on r²SCAN+rVV10's structures, and not those methods' own minima or saddles. RPBE has no dispersion term, so can put a state that dispersion binds, as it does a large adsorbed molecule, far too high.", "search": "Paths were searched with the potential PET-MAD (PET-MAD-S 1.6, learned from r²SCAN without spin), with D3(BJ) added. From 4 choices of reacting atoms it relaxed 102 poses with the bonds half made, tried to climb from 16 of them to saddles, and drove the bonds from 10 other starts, and found 24 paths, repeats included. The choices were of these sorts: with only Cl drawn to Zn; with Cl drawn to Zn and C to S; with Cl drawn to Zn and C to Zn. 5 of the lowest paths were then tried in DFT. The record gives one that runs downhill from the gas if there is one, and otherwise the lowest, preferring those without side reactions. Each saddle has a negative curvature in DFT, and was followed down on both sides. A lower path, or another reaction altogether, may exist. Any barrier between the gas and the path's start wasn't searched for in DFT. Beside those counts, a second search from 39 new starts, with another learned potential, offered DFT two further paths. The lowest product was sought from poses of the whole gas, and then by 641 relaxations in another learned potential, with the fragments set down at random sites or as in like cases' products. DFT relaxed 2 of the forms that those searches gave. The times that are listed leave out those searches' runs on the potentials.", "zero_point_terms": "They are harmonic, from the vibrations of 13 atoms at and around the reacting bonds, with all the others held.", "warnings": "The optimiser's points go through the program's interface for dynamics, which can warn of a trajectory's energy whenever the search jumps to an unrelated structure. A real change of electronic state at a given structure shows against its single point, and is then listed as a doubt."}, "known_errors": ["This sort of step hasn't been checked against measurements. Where 17 saddles from the same search were set against experiments, mostly for small molecules on silicon and metals, r²SCAN+rVV10's energy from the gas was off by 0.38 eV on average (70% of their mean size), and too low in 16.", "In a random 44 steps with a whole barrier, a harder search from another seed moved that by a mean 0.04 eV (3%), and lowered no highest saddle by over 0.05 eV, but in two it found only a barrier 0.3 or 0.5 eV (5 or 48%) higher. Of eight with a partial or stray path, it lowered one by 1.05 eV (75% of those barriers' mean). Of 11 with no barrier, it gave a saddle in one. ", "Energies are electronic ones, extrapolated to no smearing, with no zero-point, thermal or entropy terms and no spin–orbit coupling. They hold for this slab and coverage, and the slab's size wasn't varied for this case.", "The usual search tries only some starts, at nearby pairs of sites, so for a dissociation it can miss a much easier route, such as an attack from another side or by a farther atom."], "doubts": ["Some of these results are doubtful; see the notes after them."], "reacting_bonds": {"mechanism_searched": "One C–Cl bond parts. The halves were drawn towards open atoms of the surface, but are free to end anywhere, or to part further.", "site_and_mechanism": "with Cl drawn to Zn and C to S", "bonds_to_break": ["Cl62–C61"], "pairs_that_the_search_drew_together": ["Zn49–Cl62", "S55–C61"]}, "outcome": "One saddle was found on the path. The lowest product found with no other bond of the gas parted is CCl₃ (on 1 S) + Cl (on 1 Zn).", "values": [{"quantity": "barrier", "definition": "The energy of the saddle less that of the path's start.", "eV": {"r²SCAN+rVV10": 0.98, "HSE06-D3(BJ)": 1.27, "rev-vdW-DF2": 0.92, "RPBE": 0.95}, "agreement": "The slab's 3 methods with dispersion span 0.35 eV, or 36% of r²SCAN+rVV10's value.", "zero_point_term_to_add_eV": {"r²SCAN+rVV10": -0.01}}, {"quantity": "saddle's energy from the gas", "definition": "The energy of the saddle less that of the reactants apart. It's negative where the saddle lies below the gas's level.", "eV": {"r²SCAN+rVV10": 0.47, "HSE06-D3(BJ)": 0.69, "rev-vdW-DF2": 0.5, "RPBE": 1.35}, "agreement": "The slab's 3 methods with dispersion agree on the sign, and span 0.22 eV, or 47% of r²SCAN+rVV10's value. RPBE, without dispersion, has the same sign as r²SCAN+rVV10.", "zero_point_term_to_add_eV": {"r²SCAN+rVV10": 0.01}}, {"quantity": "reverse barrier", "definition": "The energy of the saddle less that of the path's end.", "eV": {"r²SCAN+rVV10": 0.05, "HSE06-D3(BJ)": 0.08, "rev-vdW-DF2": 0.05, "RPBE": 0.04}, "agreement": "The slab's 3 methods with dispersion span 0.03 eV.", "zero_point_term_to_add_eV": {"r²SCAN+rVV10": 0.0}}, {"quantity": "largest rise", "definition": "Each method's own largest rise from one state to a later one, between the reactants and the products, among the states that it calculated. In r²SCAN+rVV10 it's from the path's start to the saddle.", "eV": {"r²SCAN+rVV10": 0.98, "HSE06-D3(BJ)": 1.27, "rev-vdW-DF2": 0.92, "RPBE": 1.35}, "agreement": "The slab's 3 methods with dispersion span 0.35 eV, or 36% of r²SCAN+rVV10's value.", "zero_point_term_to_add_eV": {"r²SCAN+rVV10": -0.01}}, {"quantity": "adsorption energy", "definition": "The energy of the path's start less that of the reactants apart. It's negative where the gas binds, before it reacts. Only places near the reacting sites were searched.", "eV": {"r²SCAN+rVV10": -0.52, "HSE06-D3(BJ)": -0.58, "rev-vdW-DF2": -0.41, "RPBE": 0.41}, "agreement": "The slab's 3 methods with dispersion agree on the sign, and span 0.17 eV, or 33% of r²SCAN+rVV10's value. RPBE, without dispersion, has the opposite sign to r²SCAN+rVV10.", "zero_point_term_to_add_eV": {"r²SCAN+rVV10": 0.02}}, {"quantity": "reaction energy", "definition": "The energy of the path's end less that of the reactants apart. It's negative where the step releases energy. The product is the minimum in which this path ends, and may not be the lowest.", "eV": {"r²SCAN+rVV10": 0.41, "HSE06-D3(BJ)": 0.61, "rev-vdW-DF2": 0.45, "RPBE": 1.31}, "agreement": "The slab's 3 methods with dispersion agree on the sign, and span 0.20 eV, or 49% of r²SCAN+rVV10's value. RPBE, without dispersion, has the same sign as r²SCAN+rVV10.", "zero_point_term_to_add_eV": {"r²SCAN+rVV10": 0.01}}, {"quantity": "reaction energy to the lowest product found", "definition": "The energy of the same bond's splitting, to the lowest product of a separate search over sites and conformers, which a learned potential proposed and DFT relaxed. No path to that product was calculated. This case's series take this value. In it C61 is bonded to Cl63, Cl65, Cl64 and S56; Cl62 is bonded to Zn49.", "eV": {"r²SCAN+rVV10": -0.96, "HSE06-D3(BJ)": -1.06, "rev-vdW-DF2": -0.82, "RPBE": 0.33}, "agreement": "The slab's 3 methods with dispersion agree on the sign, and span 0.24 eV, or 25% of r²SCAN+rVV10's value. RPBE, without dispersion, has the opposite sign to r²SCAN+rVV10."}], "rate_constants": {"about": "log₁₀ of rates in s⁻¹ over one saddle at one site, by harmonic transition-state theory. Each takes its method's energies, and r²SCAN+rVV10's quantum vibrations of the atoms that the zero-point terms cover, with those under 50 cm⁻¹ raised to that. The spread is that of the methods with dispersion. It isn't the whole error, since tunnelling, other paths, anharmonic motion and the other atoms' entropy are left out. None is given where a barrier is too low for the theory, or from a molecule that the method binds by under 3kT. They haven't been checked against measurements, and aren't rates of growth or etching.", "tables": [{"of": "From the gas over the saddle. It's for a free site and an ideal gas at 1 Torr, and holds while adsorbed molecules mostly desorb again. None is given where they would mostly fill the site.", "rates": [{"celsius": 25, "log10_per_second": {"r²SCAN+rVV10": -6.8, "HSE06-D3(BJ)": -10.5, "rev-vdW-DF2": -7.3, "RPBE": -21.7}, "spread_in_decades": 3.7}, {"celsius": 250, "log10_per_second": {"r²SCAN+rVV10": -2.8, "HSE06-D3(BJ)": -4.9, "rev-vdW-DF2": -3.1, "RPBE": -11.3}, "spread_in_decades": 2.1}, {"celsius": 600, "log10_per_second": {"r²SCAN+rVV10": -0.5, "HSE06-D3(BJ)": -1.8, "rev-vdW-DF2": -0.7, "RPBE": -5.6}, "spread_in_decades": 1.3}]}, {"of": "From the path's start over the saddle. The molecule can desorb instead, so this doesn't rank gases by how readily they react.", "rates": [{"celsius": 25, "log10_per_second": {"r²SCAN+rVV10": -3.6, "HSE06-D3(BJ)": -8.4, "rev-vdW-DF2": -2.4, "RPBE": null}, "spread_in_decades": 6.0}, {"celsius": 250, "log10_per_second": {"r²SCAN+rVV10": 3.6, "HSE06-D3(BJ)": 0.9, "rev-vdW-DF2": 4.3, "RPBE": null}, "spread_in_decades": 3.4}, {"celsius": 600, "log10_per_second": {"r²SCAN+rVV10": 7.5, "HSE06-D3(BJ)": 5.8, "rev-vdW-DF2": 7.9, "RPBE": null}, "spread_in_decades": 2.1}]}, {"of": "Backwards from the path's end over the saddle.", "rates": [{"celsius": 25, "log10_per_second": {"r²SCAN+rVV10": 11.5, "HSE06-D3(BJ)": 11.0, "rev-vdW-DF2": 11.5, "RPBE": 11.6}, "spread_in_decades": 0.5}, {"celsius": 250, "log10_per_second": {"r²SCAN+rVV10": 11.9, "HSE06-D3(BJ)": 11.6, "rev-vdW-DF2": 11.9, "RPBE": 11.9}, "spread_in_decades": 0.3}, {"celsius": 600, "log10_per_second": {"r²SCAN+rVV10": 12.1, "HSE06-D3(BJ)": 11.9, "rev-vdW-DF2": 12.1, "RPBE": 12.1}, "spread_in_decades": 0.2}]}]}, "states": {"about": "All of these are r²SCAN+rVV10's, unless a key names another method. An atom's number is its place in the cell, and a bonded neighbour is any atom within about 1.3 times the sum of the covalent radii, which at a saddle can be a mere contact. Energies count from the surface before the step, with any arriving gas far away. An imaginary wavenumber is from DFT's curvature along a direction that the optimiser's model gave, so its size is a lower limit. A slab's gap and edges are those of the whole thin slab at its k-points, surface states and underside included, so they aren't the material's own. Those points omit Γ, so they can overstate even the slab's gap, and serve only to compare states. Where a molecule has no bound empty level, its LUMO is a state of its box. The dipole is the whole cell's, and is positive where its positive end is on top.", "in_order": [{"state": "the surface before the step", "is": "a minimum", "bonded_neighbours_Å": {"Zn49": "S56 2.25, S60 2.25, S43 2.27", "S55": "Zn50 2.25, Zn52 2.25, Zn40 2.31"}, "bader_charges_e": {"Zn49": 0.93, "S55": -0.91}, "gap_eV": {"r²SCAN+rVV10": 3.61, "HSE06-D3(BJ)": 4.31}, "band_edges_from_the_vacuum_eV": {"r²SCAN+rVV10": {"highest_filled": -6.5, "lowest_empty": -2.9}, "HSE06-D3(BJ)": {"highest_filled": -6.94, "lowest_empty": -2.63}}, "dipole_e_Å": 0.0}, {"state": "the arriving gas", "is": "a molecule of CCl₄", "lengths_Å": {"Cl62–C61": 1.77}, "bonded_neighbours_Å": {"C61": "Cl63 1.77, Cl64 1.77, Cl62 1.77, Cl65 1.77", "Cl62": "C61 1.77"}, "bader_charges_e": {"C61": 0.54, "Cl62": -0.13}, "homo_lumo_gap_eV": {"r²SCAN+rVV10": 5.31, "HSE06-D3(BJ)": 6.55}}, {"state": "the path's start", "is": "a minimum", "energy_eV": -0.52, "lengths_Å": {"Cl62–C61": 1.79, "Zn49–Cl62": 2.87, "S55–C61": 4.05}, "bonded_neighbours_Å": {"Zn49": "S56 2.25, S60 2.26, S43 2.29", "S55": "Zn50 2.24, Zn52 2.24, Zn40 2.32", "C61": "Cl64 1.76, Cl65 1.76, Cl63 1.79, Cl62 1.79", "Cl62": "C61 1.79"}, "bader_charges_e": {"Zn49": 0.94, "S55": -0.91, "C61": 0.53, "Cl62": -0.15, "sum over the atoms from the gas": 0.01}, "gap_eV": {"r²SCAN+rVV10": 2.95, "HSE06-D3(BJ)": 3.98}, "dipole_e_Å": 0.29}, {"state": "the saddle", "is": "a saddle", "energy_eV": 0.47, "lengths_Å": {"Cl62–C61": 3.74, "Zn49–Cl62": 2.24, "S55–C61": 4.23}, "imaginary_wavenumber_per_cm": 28, "bonded_neighbours_Å": {"Zn49": "Cl62 2.24, S60 2.32, S56 2.34, S43 2.37", "S55": "Zn52 2.24, Zn50 2.25, Zn40 2.33", "C61": "Cl65 1.64, Cl64 1.66, Cl63 1.67", "Cl62": "Zn49 2.24"}, "bader_charges_e": {"Zn49": 1.02, "S55": -0.91, "C61": 0.45, "Cl62": -0.62, "sum over the atoms from the gas": -0.07}, "gap_eV": {"r²SCAN+rVV10": 0.43, "HSE06-D3(BJ)": 0.8}, "dipole_e_Å": 0.7}, {"state": "the path's end", "is": "a minimum", "energy_eV": 0.41, "lengths_Å": {"Cl62–C61": 4.1, "Zn49–Cl62": 2.29, "S55–C61": 4.51}, "bonded_neighbours_Å": {"Zn49": "Cl62 2.29, S60 2.31, S56 2.33, S43 2.36", "S55": "Zn52 2.24, Zn50 2.25, Zn40 2.33", "C61": "Cl65 1.64, Cl64 1.67, Cl63 1.68", "Cl62": "Zn49 2.29"}, "bader_charges_e": {"Zn49": 1.01, "S55": -0.91, "C61": 0.43, "Cl62": -0.55, "sum over the atoms from the gas": 0.0}, "gap_eV": {"r²SCAN+rVV10": 0.42, "HSE06-D3(BJ)": 0.86}, "dipole_e_Å": 0.71}]}, "structures": {"about": "Positions in Å of the reacting groups and the atoms that hold them, with the vacuum along +z. The minima and saddles are r²SCAN+rVV10's. The slab is periodic in its plane, so two bonded atoms may be printed a cell apart.", "the path's start": "Zn40 5.69 13.45 11.91; S43 3.81 12.08 11.85; Zn49 3.83 10.39 13.40; Zn50 3.78 15.77 13.29; Zn52 7.61 15.77 13.29; S55 5.70 14.75 13.83; S56 5.70 9.22 13.83; S60 1.90 9.31 13.87; C61 5.63 11.86 16.67; Cl62 4.18 12.14 15.65; Cl63 7.12 12.12 15.72; Cl64 5.61 10.23 17.31; Cl65 5.60 13.05 17.98", "the saddle": "Zn40 5.65 13.42 11.91; S43 3.79 12.05 11.88; Zn49 3.73 10.65 13.79; Zn50 3.78 15.74 13.32; Zn52 7.57 15.76 13.26; S55 5.70 14.69 13.87; S56 5.68 9.35 13.82; S60 1.90 9.23 13.86; C61 7.04 11.83 16.69; Cl62 3.47 11.95 15.59; Cl63 8.15 12.70 15.79; Cl64 7.06 10.17 16.65; Cl65 5.77 12.61 17.38", "the path's end": "Zn40 5.65 13.42 11.91; S43 3.79 12.05 11.86; Zn49 3.74 10.62 13.74; Zn50 3.80 15.74 13.32; Zn52 7.57 15.76 13.26; S55 5.71 14.68 13.87; S56 5.69 9.35 13.89; S60 1.89 9.24 13.85; C61 7.38 11.54 16.64; Cl62 3.45 11.99 15.55; Cl63 8.37 12.60 15.80; Cl64 7.90 9.98 16.92; Cl65 5.82 11.95 16.92"}, "notes_on_the_results": {"doubts": ["At the saddle none of the step's own bonds is clearly forming or breaking: each is either well beyond a bond's length or little changed by the unstable mode, in which Cl65 moves most. So it's either a very loose saddle or that of another motion on the way, such as a group's turning. Values that rest on it are this path's, and a better path may lie lower."]}, "run_times": ["search for the step's paths with the learned potential PET-MAD and D3(BJ) (65 atoms): 1,106 s on 16 vCPUs (AMD EPYC).", "starts for a second search with the learned potential PET-MAD and D3(BJ) (65 atoms): 126 s on 8 vCPUs (Intel Xeon).", "searches for saddles and their ends with a learned potential, and not DFT (65 atoms): 62 s on one shared H100.", "single points on a second search's paths with the learned potential PET-MAD and D3(BJ) (65 atoms): 31 s on 4 vCPUs (Intel Xeon).", "r²SCAN+rVV10 relaxation, with the learned potential PET-MAD choosing the steps, 6 runs (60 to 65 atoms): 51 to 171 s each on 16 vCPUs (AMD EPYC, AMD EPYC 9755, Intel Xeon).", "r²SCAN+rVV10 single point, with a search for lower electronic states, 9 runs (60 to 65 atoms): 65 to 246 s each on 16 vCPUs (AMD EPYC, AMD EPYC 9755, Intel Xeon).", "r²SCAN+rVV10 relaxation of a molecule in the DFT code, with the learned potential PET-MAD choosing the steps (5 atoms): 13 s on 8 vCPUs (AMD EPYC).", "r²SCAN+rVV10 single point of a molecule in the DFT code, with a search for lower electronic states (5 atoms): 16 s on 8 vCPUs (AMD EPYC).", "r²SCAN+rVV10 search for saddles and their ends in the DFT code, with the learned potential PET-MAD choosing the steps (65 atoms): 3,269 s on 16 vCPUs (Intel Xeon).", "rev-vdW-DF2 single point, with a search for lower electronic states, 2 runs (60 to 65 atoms): 105 to 119 s each on 16 vCPUs (AMD EPYC 9755, Intel Xeon).", "RPBE single point, with a search for lower electronic states, 2 runs (60 to 65 atoms): 39 to 80 s each on 16 vCPUs (AMD EPYC, AMD EPYC 9755).", "HSE06-D3(BJ) single point, with a search for lower electronic states (65 atoms): 18 s on one H100.", "ωB97M-V single point, with a search for lower electronic states (65 atoms): 46 s on one H100.", "rev-vdW-DF2 single point of a molecule in the DFT code, with a search for lower electronic states (5 atoms): 15 s on 8 vCPUs (AMD EPYC).", "RPBE single point of a molecule in the DFT code, with a search for lower electronic states (5 atoms): 16 s on 8 vCPUs (Intel Xeon).", "HSE06-D3(BJ) single point of a molecule in the DFT code, with a search for lower electronic states (5 atoms): 32 s on 8 vCPUs (Intel Xeon).", "HSE06-D3(BJ) single point, with a search for lower electronic states (60 atoms): 361 s on 16 vCPUs (AMD EPYC).", "rev-vdW-DF2 single points on 3 structures in the DFT code, with a search for lower electronic states (65 atoms): 289 s on 16 vCPUs (AMD EPYC).", "RPBE single points on 3 structures in the DFT code, with a search for lower electronic states (65 atoms): 201 s on 16 vCPUs (AMD EPYC).", "HSE06-D3(BJ) single points on 3 structures in the DFT code, with a search for lower electronic states (65 atoms): 51 s on one H100.", "r²SCAN+rVV10 force constants by finite differences in the DFT code, 4 runs (60 to 65 atoms): 804 to 1,250 s each on 16 vCPUs (AMD EPYC, Intel Xeon).", "r²SCAN+rVV10 force constants by finite differences in the DFT code (5 atoms): 65 s on 8 vCPUs (AMD EPYC)."]}